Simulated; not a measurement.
{"formula": "PrFe4P12", "space_group": "Im-3", "property": "relaxed structure and ground state", "method": {"name": "r²SCAN+rVV10", "program": "our DFT code", "in_general": "The crystal is relaxed with density functional theory in our DFT code, a plane-wave PAW code, using r²SCAN+rVV10, with spin. That is r²SCAN, a meta-GGA functional, with the nonlocal rVV10 term for dispersion forces. DFT starts from a learned potential's guess (PET-MAD or PET-OMat) where that lies near the starting structure, and from the starting structure too where the guess goes far. A few collinear magnetic orders are tried wherever a moment survives, and the relaxation keeps the starting symmetry unless such an order lowers it. All this is at 0 K, for perfectly ordered crystals, without zero-point energy, spin–orbit coupling or a Hubbard U.", "caveats": ["Holding 4f in the core leaves false steps in formation energy. Beyond La's own error against measurement, our sesquioxides in plain r²SCAN are bound too weakly by 0.4 eV for each Pr, 0.25 for Nd and 0.1 for Sm, and too strongly by up to 0.1 for Tb to Er and 0.2 for Tm.", "A frozen 4f shell overstates the lanthanides' contraction. In our r²SCAN tests against measured cells, insulators' volumes were typically 2% too large with Pr or Nd and 1 to 2% too small with Dy to Tm, against 0.5% too large with Y, La or Lu.", "Our PAW files hold the 4f electrons of Pr in the core, as those of a trivalent ion, so its 4f moments and levels are left out unless a method treats that shell by name."]}, "notes": ["Pr is calculated as trivalent, with its 4f electrons held in the core, so their moment and levels are left out. Its PAW file is pslibrary's, regenerated by Quantum ESPRESSO 7.5's atomic code with an added f projector that was set by agreement with VASP."], "caution": "Some of these results are doubtful; see the notes after them.", "values": {"volume_Å3_per_atom": 13.85, "density_g_per_cm3": 5.19, "formation_energy_eV_per_atom": -0.571, "band_gap_eV": 0.0, "magnetic_order_without_4f_moments": "none"}, "structure": {"cell": {"a": 7.781}, "sites": [["Pr", "2a", 0, 0, 0], ["Fe", "8c", 0.25, 0.25, 0.25], ["P", "24g", 0, 0.1512, 0.3536]], "relaxed_in": "r²SCAN+rVV10", "starting_structure": "a measured one from the Crystallography Open Database", "before_relaxation": {"space_group": "Im-3", "cell": {"a": 7.813}, "sites": [["Pr", "2a", 0, 0, 0], ["Fe", "8c", 0.25, 0.25, 0.25], ["P", "24g", 0, 0.1508, 0.3521]]}}, "measured": ["Measured at an unlisted temperature: a = 7.813 Å (Journal of Alloys and Compounds 323, 516, 2001; COD 1526596). The relaxed volume is 1.2% smaller. In the measured cell, the relaxed fractional coordinates put every atom within 0.02 Å of its measured place."], "notes_on_the_results": {"notes": ["Relaxed PrFe₄P₁₂: space group Im-3, 17 atoms in the primitive cell, 13.85 Å³ per atom, 5.19 g/cm³", "Neighbours: Pr has 12 P at 2.99 Å and 8 Fe at 3.37 Å [distorted PrP₁₂ icosahedron]. Fe has 6 P at 2.24 Å and 2 Pr at 3.37 Å [FeP₆ octahedron, angles 82 to 98°]. P has 2 Fe at 2.24 Å, 2 P at 2.28 and 2.35 Å and 1 Pr at 2.99 Å. The shortest Fe–Fe distance is 3.89 Å.", "Formation energy: −0.571 eV per atom, from double hcp Pr (space group P6_3/mmc), ferromagnetic bcc Fe (space group Im-3m) and black P (space group Cmce; measured enthalpies start from red P or else from white P, which lies higher).", "Holding 4f in the core leaves false steps in formation energy. Beyond La's own error against measurement, our sesquioxides in plain r²SCAN are bound too weakly by 0.4 eV for each Pr, 0.25 for Nd and 0.1 for Sm, and too strongly by up to 0.1 for Tb to Er and 0.2 for Tm. Gd's and Lu's, with 4f in the valence, are 0.15 and 0.2 too weak on that scale. The steps are smaller in alloys. The energy above competing phases mostly cancels these steps. r²SCAN puts the magnetic metals Cr, Fe and Co too low in energy beside many of their compounds, so one that has been made can seem unstable, most of all where that element is among its competing phases. In our tests, the formation energies of CoSb, Co₂P, Zr₂Co, HfCo₂, FeGe, FeSi and Cr₃Si lay about 0.1 to 0.2 eV per atom above measured ones, but those of Pt's alloys with Cr or Fe (CrPt₃, FePt, FePt₃ and Fe₃Pt) lay about as far below. A frozen 4f shell overstates the lanthanides' contraction. In our r²SCAN tests against measured cells, insulators' volumes were typically 2% too large with Pr or Nd and 1 to 2% too small with Dy to Tm, against 0.5% too large with Y, La or Lu.", "Magnetism: no moments. No lower state came from starting with parallel or opposed spins. The first, coarse run had moments, which died in the relaxation. Pr's 4f moment is left out, since its 4f electrons are held in the core.", "Band gap (r²SCAN+rVV10): none, so it is a metal. The density of states at the Fermi level, averaged over about 0.1 eV, is 0.37 per eV per atom."], "on_the_method": {"caveats": ["The steps are smaller in alloys. The energy above competing phases mostly cancels these steps. r²SCAN puts the magnetic metals Cr, Fe and Co too low in energy beside many of their compounds, so one that has been made can seem unstable, most of all where that element is among its competing phases. In our tests, the formation energies of CoSb, Co₂P, Zr₂Co, HfCo₂, FeGe, FeSi and Cr₃Si lay about 0.1 to 0.2 eV per atom above measured ones, but those of Pt's alloys with Cr or Fe (CrPt₃, FePt, FePt₃ and Fe₃Pt) lay about as far below."]}}, "run_times": {"this_calculation": ["Our DFT code, r²SCAN+rVV10 single point, 4 runs (17 atoms): from 10 s (5×5×5 k-mesh, spin-polarised, light settings) to 43 s (4×4×4 k-mesh, spin-polarised) on 4 vCPUs, summing to 88 s.", "Our DFT code, r²SCAN+rVV10 single point, 5 runs: from 4 s (17 atoms, 6×6×6 k-mesh, spin-polarised, light settings) to 31 s (34 atoms, 54 k-points, spin-polarised, light settings) on 16 vCPUs, summing to 79 s.", "Our DFT code, r²SCAN+rVV10 relaxation, 4 runs (17 atoms, 6×6×6 k-mesh, spin-polarised): from 24 s (5 steps) to 64 s (7 steps) on 16 vCPUs, summing to 2.5 min.", "Our DFT code, r²SCAN+rVV10 single point (34 atoms, 54 k-points, spin-polarised, light settings): 17 s on 16 vCPUs (Intel Xeon).", "Our DFT code, r²SCAN+rVV10 single point with band energies (17 atoms, 6×6×6 k-mesh, bands at 57 k-points): 9 s on 16 vCPUs (Intel Xeon).", "Together these used 74 vCPU-minutes."]}}